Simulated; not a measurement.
{"formula": "Ga2Ti2O7", "space_group": "P2_1/c", "property": "infrared spectrum", "method": {"name": "r²SCAN, from the harmonic vibrations at Γ and the Born charges", "program": "dft", "known_error": "In our tests of r²SCAN on 200 measured infrared and Raman lines of 41 crystals, half of the frequencies were within 1.6% and nine in ten within 7%, soft ones worst, but no intensity was compared with a measurement."}, "notes": ["By symmetry, the optical modes are 15Ag + 15Bg, seen in Raman spectra alone; and 17Au + 16Bu, seen in infrared spectra alone.", "Only a few kinds of bond are examined in naming a mode's motion, so it may also stretch others.", "The lines are at their harmonic, transverse frequencies. Stability away from Γ wasn't calculated. Intensities are areas, averaged over directions and for a mole of the formula as it's written. A relative one has the largest as 100, and is null where symmetry forbids the line. Brackets give the direction of the field that is absorbed. Only the main shares of the kinetic energy are given.", "The remaining notes are on the crystal's structure and ground state.", "In a wide-gap oxide of Ti, V, Nb, Ta, Mo or W, the gap in r²SCAN is typically 0 to 15% below the measured edge of absorption, by our tests."], "values": {"infrared_active_lines": 33, "strongest_line_cm-1": 590, "its_intensity_km_per_mol": 2638, "total_intensity_km_per_mol": 11904, "highest_polar_longitudinal_frequency_cm-1": 1019, "lines": [{"frequency_cm-1": 40, "symmetry": "Au (∥ b)", "relative_intensity": 0, "raman_active": false, "kinetic_energy": "Ti 62%, O 33%"}, {"frequency_cm-1": 56, "symmetry": "Ag", "relative_intensity": null, "raman_active": true, "kinetic_energy": "Ga 59%, O 36%"}, {"frequency_cm-1": 81, "symmetry": "Ag", "relative_intensity": null, "raman_active": true, "kinetic_energy": "Ga 61%, O 21%, Ti 18%"}, {"frequency_cm-1": 85, "symmetry": "Bu (⊥ b)", "relative_intensity": 0, "raman_active": false, "kinetic_energy": "O 47%, Ti 33%, Ga 21%"}, {"frequency_cm-1": 108, "symmetry": "Bu (⊥ b)", "relative_intensity": 0, "raman_active": false, "kinetic_energy": "O 81%"}, {"frequency_cm-1": 116, "symmetry": "Bg", "relative_intensity": null, "raman_active": true, "kinetic_energy": "O 76%, Ti 19%"}, {"frequency_cm-1": 126, "symmetry": "Au (∥ b)", "relative_intensity": 0, "raman_active": false, "kinetic_energy": "O 87%"}, {"frequency_cm-1": 135, "symmetry": "Ag", "relative_intensity": null, "raman_active": true, "kinetic_energy": "O 76%, Ti 23%"}, {"frequency_cm-1": 154, "symmetry": "Ag", "relative_intensity": null, "raman_active": true, "kinetic_energy": "Ga 54%, Ti 25%, O 21%"}, {"frequency_cm-1": 154, "symmetry": "Au (∥ b)", "relative_intensity": 0, "raman_active": false, "kinetic_energy": "Ga 50%, O 45%"}, {"frequency_cm-1": 161, "symmetry": "Bg", "relative_intensity": null, "raman_active": true, "kinetic_energy": "Ga 80%"}, {"frequency_cm-1": 162, "symmetry": "Bu (⊥ b)", "relative_intensity": 6, "raman_active": false, "kinetic_energy": "O 59%, Ti 31%"}, {"frequency_cm-1": 166, "symmetry": "Au (∥ b)", "relative_intensity": 0, "raman_active": false, "kinetic_energy": "O 75%"}, {"frequency_cm-1": 174, "symmetry": "Bg", "relative_intensity": null, "raman_active": true, "kinetic_energy": "Ga 69%, O 27%"}, {"frequency_cm-1": 198, "symmetry": "Au (∥ b)", "relative_intensity": 0, "raman_active": false, "kinetic_energy": "Ga 47%, O 46%"}, {"frequency_cm-1": 199, "symmetry": "Bu (⊥ b)", "relative_intensity": 3, "raman_active": false, "kinetic_energy": "Ga 53%, O 39%"}, {"frequency_cm-1": 220, "symmetry": "Bu (⊥ b)", "relative_intensity": 8, "raman_active": false, "kinetic_energy": "O 71%, Ga 26%"}, {"frequency_cm-1": 228, "symmetry": "Bg", "relative_intensity": null, "raman_active": true, "kinetic_energy": "Ga 48%, Ti 31%, O 21%"}, {"frequency_cm-1": 251, "symmetry": "Ag", "relative_intensity": null, "raman_active": true, "kinetic_energy": "O 62%, Ga 23%"}, {"frequency_cm-1": 258, "symmetry": "Au (∥ b)", "relative_intensity": 0, "raman_active": false, "kinetic_energy": "Ga 59%, O 30%"}, {"frequency_cm-1": 267, "symmetry": "Bg", "relative_intensity": null, "raman_active": true, "kinetic_energy": "O 36%, Ga 35%, Ti 29%"}, {"frequency_cm-1": 271, "symmetry": "Bu (⊥ b)", "relative_intensity": 6, "raman_active": false, "kinetic_energy": "O 82%"}, {"frequency_cm-1": 276, "symmetry": "Au (∥ b)", "relative_intensity": 6, "raman_active": false, "kinetic_energy": "O 84%"}, {"frequency_cm-1": 285, "symmetry": "Bu (⊥ b)", "relative_intensity": 2, "raman_active": false, "kinetic_energy": "O 74%"}, {"frequency_cm-1": 289, "symmetry": "Bg", "relative_intensity": null, "raman_active": true, "kinetic_energy": "O 88%"}, {"frequency_cm-1": 295, "symmetry": "Au (∥ b)", "relative_intensity": 0, "raman_active": false, "kinetic_energy": "O 62%, Ti 20%, Ga 18%"}, {"frequency_cm-1": 296, "symmetry": "Ag", "relative_intensity": null, "raman_active": true, "kinetic_energy": "O 79%"}, {"frequency_cm-1": 309, "symmetry": "Ag", "relative_intensity": null, "raman_active": true, "kinetic_energy": "O 51%, Ti 28%, Ga 21%"}, {"frequency_cm-1": 322, "symmetry": "Bg", "relative_intensity": null, "raman_active": true, "kinetic_energy": "O 89%"}, {"frequency_cm-1": 339, "symmetry": "Bu (⊥ b)", "relative_intensity": 20, "raman_active": false, "kinetic_energy": "O 62%, Ga 27%", "motion": "stretches Ga–O"}, {"frequency_cm-1": 342, "symmetry": "Ag", "relative_intensity": null, "raman_active": true, "kinetic_energy": "O 75%", "motion": "stretches Ga–O"}, {"frequency_cm-1": 356, "symmetry": "Au (∥ b)", "relative_intensity": 0, "raman_active": false, "kinetic_energy": "O 59%, Ti 28%"}, {"frequency_cm-1": 365, "symmetry": "Ag", "relative_intensity": null, "raman_active": true, "kinetic_energy": "O 75%, Ga 17%", "motion": "stretches Ga–O"}, {"frequency_cm-1": 369, "symmetry": "Bu (⊥ b)", "relative_intensity": 3, "raman_active": false, "kinetic_energy": "O 84%", "motion": "stretches Ga–O"}, {"frequency_cm-1": 377, "symmetry": "Bg", "relative_intensity": null, "raman_active": true, "kinetic_energy": "Ti 48%, Ga 27%, O 25%"}, {"frequency_cm-1": 383, "symmetry": "Au (∥ b)", "relative_intensity": 0, "raman_active": false, "kinetic_energy": "O 50%, Ti 28%, Ga 22%"}, {"frequency_cm-1": 397, "symmetry": "Bu (⊥ b)", "relative_intensity": 11, "raman_active": false, "kinetic_energy": "O 68%, Ti 25%"}, {"frequency_cm-1": 408, "symmetry": "Bg", "relative_intensity": null, "raman_active": true, "kinetic_energy": "Ti 64%, O 35%"}, {"frequency_cm-1": 437, "symmetry": "Ag", "relative_intensity": null, "raman_active": true, "kinetic_energy": "O 81%, Ga 17%", "motion": "stretches Ga–O"}, {"frequency_cm-1": 439, "symmetry": "Bu (⊥ b)", "relative_intensity": 24, "raman_active": false, "kinetic_energy": "O 83%", "motion": "stretches Ga–O"}, {"frequency_cm-1": 477, "symmetry": "Au (∥ b)", "relative_intensity": 27, "raman_active": false, "kinetic_energy": "O 71%, Ga 19%", "motion": "stretches Ga–O"}, {"frequency_cm-1": 478, "symmetry": "Ag", "relative_intensity": null, "raman_active": true, "kinetic_energy": "Ti 72%, O 23%"}, {"frequency_cm-1": 496, "symmetry": "Bu (⊥ b)", "relative_intensity": 8, "raman_active": false, "kinetic_energy": "O 65%, Ga 19%, Ti 16%"}, {"frequency_cm-1": 512, "symmetry": "Bg", "relative_intensity": null, "raman_active": true, "kinetic_energy": "O 74%", "motion": "stretches Ga–O"}, {"frequency_cm-1": 522, "symmetry": "Ag", "relative_intensity": null, "raman_active": true, "kinetic_energy": "O 69%, Ga 17%", "motion": "stretches Ga–O"}, {"frequency_cm-1": 527, "symmetry": "Au (∥ b)", "relative_intensity": 39, "raman_active": false, "kinetic_energy": "O 88%", "motion": "stretches Ga–O"}, {"frequency_cm-1": 546, "symmetry": "Bg", "relative_intensity": null, "raman_active": true, "kinetic_energy": "O 83%", "motion": "stretches Ga–O"}, {"frequency_cm-1": 551, "symmetry": "Au (∥ b)", "relative_intensity": 15, "raman_active": false, "kinetic_energy": "O 85%", "motion": "stretches Ga–O"}, {"frequency_cm-1": 569, "symmetry": "Bg", "relative_intensity": null, "raman_active": true, "kinetic_energy": "O 95%", "motion": "stretches Ga–O"}, {"frequency_cm-1": 590, "symmetry": "Bu (⊥ b)", "relative_intensity": 100, "raman_active": false, "kinetic_energy": "O 62%, Ti 38%", "motion": "stretches Ti–O"}, {"frequency_cm-1": 596, "symmetry": "Au (∥ b)", "relative_intensity": 18, "raman_active": false, "kinetic_energy": "O 93%", "motion": "stretches Ga–O and Ti–O"}, {"frequency_cm-1": 601, "symmetry": "Ag", "relative_intensity": null, "raman_active": true, "kinetic_energy": "O 59%, Ti 40%", "motion": "stretches Ti–O"}, {"frequency_cm-1": 715, "symmetry": "Bu (⊥ b)", "relative_intensity": 55, "raman_active": false, "kinetic_energy": "O 89%", "motion": "stretches Ti–O"}, {"frequency_cm-1": 716, "symmetry": "Bg", "relative_intensity": null, "raman_active": true, "kinetic_energy": "O 76%, Ti 20%", "motion": "stretches Ti–O"}, {"frequency_cm-1": 733, "symmetry": "Au (∥ b)", "relative_intensity": 0, "raman_active": false, "kinetic_energy": "O 85%", "motion": "stretches Ti–O"}, {"frequency_cm-1": 740, "symmetry": "Bg", "relative_intensity": null, "raman_active": true, "kinetic_energy": "O 82%, Ti 18%", "motion": "stretches Ti–O"}, {"frequency_cm-1": 756, "symmetry": "Ag", "relative_intensity": null, "raman_active": true, "kinetic_energy": "O 83%, Ti 17%", "motion": "stretches Ti–O"}, {"frequency_cm-1": 785, "symmetry": "Au (∥ b)", "relative_intensity": 13, "raman_active": false, "kinetic_energy": "O 81%, Ti 19%", "motion": "stretches Ti–O"}, {"frequency_cm-1": 831, "symmetry": "Bu (⊥ b)", "relative_intensity": 38, "raman_active": false, "kinetic_energy": "O 88%", "motion": "stretches Ti–O"}, {"frequency_cm-1": 866, "symmetry": "Bg", "relative_intensity": null, "raman_active": true, "kinetic_energy": "O 86%", "motion": "stretches Ti–O"}, {"frequency_cm-1": 868, "symmetry": "Ag", "relative_intensity": null, "raman_active": true, "kinetic_energy": "O 89%", "motion": "stretches Ti–O"}, {"frequency_cm-1": 920, "symmetry": "Au (∥ b)", "relative_intensity": 45, "raman_active": false, "kinetic_energy": "O 94%", "motion": "stretches Ti–O"}, {"frequency_cm-1": 1011, "symmetry": "Bu (⊥ b)", "relative_intensity": 2, "raman_active": false, "kinetic_energy": "O 85%", "motion": "stretches Ti–O"}]}, "structure": {"cell": {"a": 5.208, "b": 9.813, "c": 5.453, "beta": 98.59}, "sites": [["Ga", "4e", 0.3328, 0.187, 0.6557], ["Ti", "4e", 0.1673, 0.6167, 0.3273], ["O", "2a", 0, 0, 0], ["O", "4e", 0.0962, 0.2239, 0.3457], ["O", "4e", 0.3093, 0.001, 0.647], ["O", "4e", 0.431, 0.7172, 0.5244]], "relaxed_in": "r²SCAN", "starting_structure": "a calculated one from the Alexandria database"}, "ground_state": {"method": "r²SCAN", "program": "dft", "energy_above_hull_meV_per_atom": 97, "magnetic_order": "none"}, "notes_on_the_results": {"notes": ["The Born charges, as means over directions and each element's atoms, are 3.37 for Ga, 4.38 for Ti and −2.22 for O. A line's dipole needn't follow from the mean Born charges, since their principal values run from −5.59 to −0.71 for O."]}, "run_times": {"this_property": ["r²SCAN DFPT Γ-point phonons, permittivity and Born charges with their ground state (22 atoms, 40 k-points, further k-points of its own for the field's response): 55 s on 16 vCPUs (AMD EPYC)."]}}